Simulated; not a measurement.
{"formula": "CaScO(AsO4)", "space_group": "C2/c", "property": "band gap under pressure", "method": {"name": "r²SCAN, from cells of slightly less and more volume with the shape and atoms relaxed, at 0 K", "program": "dft", "known_error": "In our tests of r²SCAN on nine mostly stiff crystals without moments, the gap's dE/d ln V was on average 1.0 eV from the measured one and its dE/dP 7 meV per GPa, though a soft crystal's error per GPa can be many times that."}, "notes": ["The remaining notes are on the crystal's structure and ground state.", "The gap in r²SCAN is typically 20 to 30% too narrow, by our tests."], "caution": "Some of these results are doubtful; see the notes after them.", "structure": {"cell": {"a": 6.837, "b": 9.097, "c": 7.242, "beta": 112.54}, "sites": [["Ca", "4e", 0, 0.3233, 0.25], ["Sc", "4a", 0, 0, 0], ["As", "4e", 0, 0.6745, 0.25], ["O", "4e", 0, 0.0846, 0.25], ["O", "8f", 0.1122, 0.2187, 0.6254], ["O", "8f", 0.1711, 0.4393, 0.9204]], "relaxed_in": "r²SCAN", "starting_structure": "a calculated one from the Alexandria database"}, "values": {"gap_slope_with_pressure_meV_per_GPa": 15.1, "gap_slope_with_log_volume_eV": -1.42, "least_direct_gap_slope_with_log_volume_eV": -1.42, "hydrostatic_bulk_modulus_GPa": 93.6}, "ground_state": {"method": "r²SCAN", "program": "dft", "energy_above_hull_meV_per_atom": 24, "band_gap_eV": 3.68, "magnetic_order": "none"}, "notes_on_the_results": {"notes": ["With 2% less and more volume (steps of 0.02 in ln V), and the shape and atoms relaxed, the pressure changes by +1.97 and −1.78 GPa, which is a bulk modulus of 93.6 GPa. Each 1% of volume changes a by 0.50%, b by 0.17% and c by 0.40%, and the angles too.", "The r²SCAN gap changes by +29 meV when squeezed and by −28 meV when stretched, so dE/d ln V is −1.42 eV and dE/dP is 15.1 meV per GPa.", "The gap stays direct, so the least direct gap has nearly the same slope.", "In this method a strain lowers the structure's energy, so it is mechanically unstable, and these results are for it with its symmetry kept."]}, "run_times": {"this_property": ["r²SCAN relaxation in a fixed cell, 9 runs (16 atoms, 192 k-points): from 10 s (1 step) to 22 s (5 steps) on 16 vCPUs (AMD EPYC), summing to 2.5 min.", "r²SCAN single point with band energies, 3 runs (16 atoms, bands at 58 k-points): from 7 s (48 k-points) to 7 s (45 k-points) on 16 vCPUs (AMD EPYC), summing to 21 s.", "Together these used 46 vCPU-minutes."]}}